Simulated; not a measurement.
{"formula": "NaLa2RuO6", "space_group": "P2_1/c", "property": "orbital make-up of the electronic states", "method": {"name": "r²SCAN, with Löwdin's projections of the states", "program": "our DFT code", "known_error": "In our tests on 61 crystals, our DFT code and VASP agreed within 0.05 eV on a centre and 1 point on a share nine times in ten, but another choice of orbitals often changes a share by 10 to 60% of itself, and typically moves a centre by 0.1 eV, or by 0.3 for an early metal's d and 0.7 for a metal's p."}, "notes": ["Our DFT code projects the states on free atoms' orbitals, made orthogonal by Löwdin's method, and our own script averages over energy, so counts and shares are approximate.", "A shell's centre is the mean energy of the middle 80% of its filled states, over all its element's atoms, and its marks are the means around their 10% and 90% points. Its count includes its share of the bonds, so a formally empty shell has one too.", "What a shell has below the lowest energy that is counted, as in the 2s bands of N, O and F, is left out, so its count can be short.", "Energies are from the valence-band top, and states are counted down to −12 eV. A shell may have gaps between its marks, so its centre is a mean and needn't be a level. Weight in a distant band can pull a mark far out, and the centre too.", "The shares of the highest filled and the lowest empty state are means over any states that are degenerate with them. Those within 0.3 eV can differ, since a flatter band nearby can outweigh that state.", "The rest of the states lies in shells that aren't named, such as most elements' outer s, or in no orbital, as between the atoms. Most metals' empty p shells aren't projected on, so their neighbours' counts and shares take in part of that weight.", "The d shell of La is wide enough to take in part of the neighbours' states, so its weight in the filled states can be too high.", "The f shell of La is empty in the free atom, so its count is mixed in from other states, and its weight in the filled states depends much on the projection.", "The remaining notes are on the crystal's structure and ground state.", "r²SCAN can choose the wrong magnetic order, or give one to a crystal that really has none."], "caution": "The crystal's structure or ground state is in some doubt; see the notes after the results.", "structure": {"cell": {"a": 5.604, "b": 5.929, "c": 9.745, "beta": 124.61}, "sites": [["Na", "2a", 0, 0, 0], ["La", "4e", 0.2317, 0.0641, 0.7476], ["Ru", "2d", 0.5, 0, 0.5], ["O", "4e", 0.1657, 0.1759, 0.4518], ["O", "4e", 0.2692, 0.7221, 0.4393], ["O", "4e", 0.3748, 0.041, 0.2693]], "relaxed_in": "r²SCAN", "starting_structure": "a measured one from the Crystallography Open Database"}, "values": {"filled_shells": {"La 5d": {"electrons_per_atom": 1.1, "centre_eV": -2.99, "lower_mark_eV": -5.0, "upper_mark_eV": -1.2}, "La 4f": {"electrons_per_atom": 0.2, "centre_eV": -2.06, "lower_mark_eV": -4.1, "upper_mark_eV": -0.7}, "Ru 4d": {"electrons_per_atom": 5.5, "centre_eV": -4.09, "lower_mark_eV": -5.5, "upper_mark_eV": -0.2}, "O 2p": {"electrons_per_atom": 4.8, "centre_eV": -2.48, "lower_mark_eV": -4.8, "upper_mark_eV": -0.9}}, "shares_within_0.3_eV_of_the_valence_band_top_percent": {"O 2p": 54, "Ru 4d": 38, "La 5d": 4, "La 4f": 1, "the rest": 3}, "shares_within_0.3_eV_of_the_conduction_band_bottom_percent": {"Ru 4d": 62, "O 2p": 29, "La 5d": 4, "La 4f": 2, "the rest": 3}, "shares_of_the_highest_filled_state_percent": {"O 2p": 57, "Ru 4d": 36, "La 5d": 4, "La 4f": 1, "the rest": 2}, "shares_of_the_lowest_empty_state_percent": {"Ru 4d": 62, "O 2p": 27, "La 5d": 5, "La 4f": 2, "the rest": 4}}, "ground_state": {"method": "r²SCAN", "program": "our DFT code", "energy_above_hull_meV_per_atom": 0, "magnetic_order": "antiferromagnetic"}, "notes_on_the_results": {"notes": ["The remaining notes are on the crystal's structure and ground state.", "Without a U, the gap in r²SCAN of a compound with moments on an open d shell can be several times too narrow.", "The ground state leaves out spin–orbit coupling, which is strong on Ru, and can change or remove the moments, and with them the order and any gap."]}, "run_times": {"this_property": ["Our DFT code, r²SCAN single point with density of states (20 atoms, 75 k-points, 700-point k-mesh for the density of states, spin-polarised): 1.9 min on 16 vCPUs (AMD EPYC)."]}}